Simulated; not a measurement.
{"formula": "Cu3MgScSe4", "space_group": "P-43m", "property": "electric field gradients and quadrupole couplings", "method": {"name": "r²SCAN", "program": "dft", "known_error": "In our tests on 74 crystals, 83 quadrupole couplings of various elements lay typically 10% from the measured ones, and within 25% four times in five, though small ones can be far off."}, "notes": ["The gradients are for atoms at rest. Vzz is the tensor's principal value of largest size. A coupling is the size of eQVzz/h, for the isotope's tabulated quadrupole moment Q (Stone, IAEA, INDC(NDS)-0833, 2021).", "The remaining notes are on the crystal's structure and ground state.", "r²SCAN puts Cu's and Ag's filled d levels too high, so such a compound's gap is typically 0.6 to 1.1 eV too narrow, and can close."], "values": {"sites": {"Cu": {"Vzz_1e21_V_per_m2": 0.4, "asymmetry": 0.0, "Vzz_axis": "along ⟨100⟩", "isotope": "63Cu", "quadrupole_coupling_size_MHz": 2.13, "highest_NQR_line_MHz": 1.07}, "Mg": {"Vzz_1e21_V_per_m2": 0.0}, "Sc": {"Vzz_1e21_V_per_m2": 0.0}, "Se": {"Vzz_1e21_V_per_m2": -5.63, "asymmetry": 0.0}}}, "structure": {"cell": {"a": 5.816}, "sites": [["Cu", "3c", 0, 0.5, 0.5], ["Mg", "1a", 0, 0, 0], ["Sc", "1b", 0.5, 0.5, 0.5], ["Se", "4e", 0.252, 0.252, 0.252]], "relaxed_in": "r²SCAN", "starting_structure": "a calculated one from the Alexandria database"}, "ground_state": {"method": "r²SCAN", "program": "dft", "energy_above_hull_meV_per_atom": 96, "magnetic_order": "none"}, "notes_on_the_results": {"notes": ["Among the atoms of Cu, Vzz lies along 3 different directions.", "By Löwdin's projections, Cu's d orbitals hold 9.83 electrons, and dxy + dx²−y² − (dxz + dyz)/2 − dz² is +0.03, with z along the axis of Vzz. These counts move charge from anions to cations, so they compare only between sites with like neighbours, and to about 0.03 electron. A positive imbalance makes Vzz more positive, but uneven p orbitals, which aren't counted, often outweigh it."]}, "run_times": {"this_property": ["r²SCAN single point with electric field gradients (9 atoms, 256 k-points): 12 s on 4 vCPUs (AMD EPYC).", "r²SCAN single point (9 atoms, 256 k-points): 14 s on 4 vCPUs (AMD EPYC).", "Together these used 1.7 vCPU-minutes."]}}